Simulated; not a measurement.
{"formula": "Sc7Ge2Te2", "space_group": "Imm2", "property": "magnetic ground state among collinear orders", "method": {"name": "r²SCAN", "program": "dft", "known_error": "On metals with no moment on V to Ni or in an f shell in our tests, it told rightly whether a magnet has a net moment or is an antiferromagnet in 4 of 7, gave moments to 7 of 18 that have no magnetic order, and made weak magnets' moments several times too large. Its competing phases and elements may have used one too. Put on one zero, their energies agreed within 0.13 meV per atom in nine of ten, but about one magnetic run in fifty ended in another state."}, "notes": ["The moments are spins alone, and a site's is that within a sphere whose radius is about 0.4 of its atom's shortest bond.", "A label such as Sc1 counts that element's sites, in the structure's order.", "The values with spin–orbit coupling rest on a further run, with no atom moved and the spins started along c. All the others leave it out.", "r²SCAN can give a metal moments that are too large, or that the real one lacks, and can choose the wrong order."], "caution": "Some of these results are doubtful; see the notes after them.", "structure": {"cell": {"a": 4.012, "b": 13.912, "c": 8.841}, "sites": [["Sc", "2a", 0, 0, 0], ["Sc", "4d", 0, 0.1297, 0.403], ["Sc", "4d", 0, 0.3171, 0.6139], ["Sc", "4d", 0, 0.3482, 0.2426], ["Ge", "4d", 0, 0.2349, 0.9222], ["Te", "2a", 0, 0, 0.6609], ["Te", "2b", 0, 0.5, 0.7604]], "relaxed_in": "r²SCAN", "starting_structure": "a calculated one from the Alexandria database"}, "values": {"magnetic_order": "antiferromagnetic", "kind_of_order_is_decided_in_this_method": true, "net_moment_μB_per_formula_unit": 0.0, "site_moments_μB": {"Sc1": [0.41, -0.41], "Sc2": [0.06, -0.06], "Sc3": [0.09, -0.09], "Sc4": [0.03, -0.03]}, "with_spin_orbit": {"sizes_of_spin_moments_μB": {"Sc": {"from": 0.03, "to": 0.41}}}, "without_it_on_the_same_k_points": {"sizes_of_spin_moments_μB": {"Sc": {"from": 0.03, "to": 0.41}}}, "list_of_orders": [{"order": "the ground state's order (spins opposed in all of the Sc1–Sc1 pairs at 4.00 Å)", "energy_meV_per_magnetic_atom": -8.5}, {"order": "parallel spins", "energy_meV_per_magnetic_atom": 0}, {"order": "another order", "energy_meV_per_magnetic_atom": 19.1}, {"order": "no moments", "energy_meV_per_magnetic_atom": 47}]}, "ground_state": {"method": "r²SCAN", "program": "dft", "energy_above_hull_meV_per_atom": 41}, "notes_on_the_results": {"notes": ["By their coarse meshes of k-points, the list's energies can be several meV off.", "Spins are opposed in all of the Sc1–Sc1 pairs at 4.01 Å. The spins form alternating (101) layers, 3.7 Å apart.", "This is the lowest state found from ten collinear starts. The list's distances and energies, per magnetic atom, are from rougher runs with fewer k-points, on the structure relaxed from parallel spins. With the two compared states relaxed and with the full k-points, this state lies 9.5 meV per magnetic atom below parallel spins. The list leaves out further states, from +4.3 up. The atoms that count as magnetic here are 1/7 of the Sc."]}}